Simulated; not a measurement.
{"formula": "Y3Co2Ge4", "space_group": "C2/m", "property": "Raman spectrum", "method": {"name": "harmonic modes at Γ, from force constants by displacements in r²SCAN", "program": "The DFT code, with our own scripts for the modes and their symmetries", "known_error": "In our tests on 8 metals, half of 23 measured Raman lines were met within 2.1%, but three were 13 to 15% off."}, "notes": ["Only a few kinds of bond are examined in naming a mode's motion, so it may also stretch others.", "The lines' areas aren't calculated.", "The magnetic order has less symmetry than the atoms, and the modes are averaged over its domains, so any splitting that it causes is left out.", "Scattering by magnons is left out.", "The k-points can move a metal's low modes far: in our tests a denser mesh raised one by half in one metal, and made a large imaginary one real in another.", "The remaining notes are on the crystal's structure and ground state.", "r²SCAN puts the magnetic metals Cr, Fe and Co too low in energy beside many of their compounds, so one that has been made can seem unstable, most of all where that element is among its competing phases.", "r²SCAN can give a metal moments that are too large, or that the real one lacks, and can choose the wrong order."], "caution": "Some of these results are doubtful; see the notes after them.", "values": {"lines_allowed_by_symmetry": 12, "strongest_line_cm-1": null, "strongest_line_percent_of_area": null, "strongest_line_efficiency_1e-9_per_cm_per_sr": null, "total_efficiency_1e-9_per_cm_per_sr": null, "lines": [{"frequency_cm-1": 108, "symmetry": "Ag", "kinetic_energy_and_motion": "Y 52%, Ge 45%"}, {"frequency_cm-1": 116, "symmetry": "Bg", "kinetic_energy_and_motion": "Ge 41%, Y 35%, Co 24%"}, {"frequency_cm-1": 119, "symmetry": "Ag", "kinetic_energy_and_motion": "Ge 48%, Y 37%, Co 15%"}, {"frequency_cm-1": 131, "symmetry": "Ag", "kinetic_energy_and_motion": "Ge 57%, Co 41%"}, {"frequency_cm-1": 137, "symmetry": "Bg", "kinetic_energy_and_motion": "Ge 44%, Y 29%, Co 27%"}, {"frequency_cm-1": 155, "symmetry": "Ag", "kinetic_energy_and_motion": "Ge 72%, Co 26%"}, {"frequency_cm-1": 180, "symmetry": "Ag", "kinetic_energy_and_motion": "Co 59%, Ge 40%; stretches Co–Ge"}, {"frequency_cm-1": 186, "symmetry": "Bg", "kinetic_energy_and_motion": "Ge 64%, Y 36%"}, {"frequency_cm-1": 197, "symmetry": "Ag", "kinetic_energy_and_motion": "Ge 62%, Y 29%"}, {"frequency_cm-1": 206, "symmetry": "Ag", "kinetic_energy_and_motion": "Y 74%, Ge 24%"}, {"frequency_cm-1": 239, "symmetry": "Ag", "kinetic_energy_and_motion": "Ge 52%, Co 45%; stretches Co–Ge"}, {"frequency_cm-1": 279, "symmetry": "Bg", "kinetic_energy_and_motion": "Ge 51%, Co 49%; stretches Co–Ge"}], "optical_modes_by_where_symmetry_allows_them": {"Raman": "8Ag + 4Bg", "infrared": "4Au + 8Bu"}}, "structure": {"cell": {"a": 10.63, "b": 4.159, "c": 8.05, "beta": 107.89}, "sites": [["Y", "2a", 0, 0, 0], ["Y", "4i", 0.3753, 0, 0.3081], ["Co", "4i", 0.3111, 0, 0.6339], ["Ge", "4i", 0.098, 0, 0.4007], ["Ge", "4i", 0.29, 0, 0.9206]], "relaxed_in": "r²SCAN", "starting_structure": "a calculated one from the Materials Project"}, "ground_state": {"method": "r²SCAN", "program": "dft", "energy_above_hull_meV_per_atom": 19, "magnetic_order": "antiferromagnetic"}, "notes_on_the_results": {"notes": ["In r²SCAN the crystal has no gap, so any laser would be in resonance.", "A separate calculation of its harmonic spectrum, by frozen waves, found no imaginary mode at its own wavevectors."]}, "run_times": {"this_property": ["r²SCAN finite-difference Γ-point phonons with their ground state (18 atoms, 270 k-points, spin-polarised): 2.9 h on 16 vCPUs (Intel Xeon)."]}}